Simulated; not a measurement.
{"formula": "Ga(IO3)3", "space_group": "P6_3", "property": "surface energy and band edges", "of": {"face": "(1 0 -1 1)", "terminations": ["I, with O at 0.16 Å, O at 0.26 Å and O at 0.60 Å beneath it as cut", "O, with O at 0.09 Å and GaO at 0.45 Å beneath it as cut"]}, "method": {"name": "r²SCAN on a slab", "program": "dft"}, "notes": ["The cut breaks 3.5 Ga–O (1.97 Å) and 1.2 I–O (1.79 Å) bonds per nm², for the two new faces together.", "The slab's two sides differ, so its energy and stress are their means, and any pair of numbers is in the order of the terminations.", "The slab is bare and stoichiometric. A learned potential (PET-OMat) chose its cut.", "The values leave out spin–orbit coupling.", "The remaining notes are on the crystal's structure and ground state.", "The gap in r²SCAN is typically 20 to 30% too narrow, by our tests."], "caution": "Some of these results are doubtful; see the notes after them.", "structure": {"cell": {"a": 9.128, "c": 5.308}, "sites": [["Ga", "2b", "1/3", "2/3", 0], ["I", "6c", 0.0226, 0.3364, 0.642], ["O", "6c", 0.0482, 0.2207, 0.8928], ["O", "6c", 0.127, 0.5498, 0.7894], ["O", "6c", 0.1915, 0.7128, 0.2283]], "relaxed_in": "r²SCAN", "starting_structure": "a measured one from the Crystallography Open Database", "slab": {"atoms": 130, "thickness_A": 22.0, "surface_cell": {"a": 9.13, "b": 10.56, "gamma": 64.4}}}, "values": {"mean_surface_energy_J_per_m2": null, "ionisation_energy_eV": null, "electron_affinity_eV": null}, "ground_state": {"method": "r²SCAN", "program": "dft", "energy_above_hull_meV_per_atom": 0, "magnetic_order": "none"}, "notes_on_the_results": {"notes": ["As cut, the slab has an electric field inside, from a polar cut or from charge that passes between its sides, and it wasn't relaxed. Another termination of this face needn't have one. Such a field tilts a slab's levels, and makes its energy depend on its thickness. So its figures are unreliable, and none is given as a value."], "on_the_method": {"known_error": "None applies, since it gives no value."}}, "run_times": {"this_property": ["The learned potential PET-OMat, first guess at the structure, which DFT may not use (26 atoms): 10 s on 4 vCPUs (Intel Xeon).", "The learned potential PET-OMat, screening and relaxations of candidate slabs, 5 runs: from 3.1 min (at most 128 atoms, 1 face) to 11 min (at most 128 atoms, 10 faces) on 16 vCPUs, summing to 27 min.", "r²SCAN relaxation in a fixed cell (52 atoms, 8 k-points, cell with vacuum, 11 steps): 4.2 min on 4 vCPUs (Intel Xeon Platinum 8488C).", "r²SCAN relaxation in a fixed cell, 3 runs (78 atoms, cell with vacuum): from 2.1 min (4 k-points, 13 steps) to 3.4 min (8 k-points, 11 steps) on 16 vCPUs (AMD EPYC), summing to 8.9 min.", "r²SCAN single point, 2 runs (cell with vacuum): 30 s (52 atoms, 12 k-points) and 72 s (78 atoms, 8 k-points) on 16 vCPUs (AMD EPYC).", "r²SCAN single point, 3 runs (26 atoms): from 23 s (48 k-points) to 6.0 min (540 k-points) on 4 vCPUs, summing to 7.0 min.", "r²SCAN single point (78 atoms, 36 k-points, cell with vacuum): 8 s on one H100 GPU.", "r²SCAN relaxation in a fixed cell, 4 runs (cell with vacuum): from 53 s (78 atoms, 8 k-points, 6 steps) to 12 min (130 atoms, 16 k-points, 12 steps) on 16 vCPUs (AMD EPYC), summing to 18 min.", "r²SCAN single point, 14 runs: from 12 s (78 atoms, 3 k-points, cell with vacuum) to 9.6 min (130 atoms, 36 k-points, cell with vacuum) on 16 vCPUs (AMD EPYC), summing to 35 min.", "r²SCAN single point, 2 runs (26 atoms): 22 s (45 k-points) and 35 s (36 k-points) on 4 vCPUs (AMD EPYC).", "r²SCAN single point with band energies, 3 runs (cell with vacuum): from 97 s (78 atoms, 12 k-points, bands at 18 k-points) to 12 min (130 atoms, 36 k-points, bands at 14 k-points) on 16 vCPUs (AMD EPYC), summing to 18 min.", "r²SCAN single point with band energies, 2 runs (26 atoms, bands at 1 k-point): 14 s (16 k-points) and 21 s (36 k-points) on 4 vCPUs (AMD EPYC).", "HSE06 single point with band energies (26 atoms, 16 k-points, bands at 2 k-points): 48 s on 16 vCPUs (AMD EPYC).", "HSE06 single point, 3 runs (cell with vacuum): from 75 s (52 atoms, 6 k-points) to 8.9 min (78 atoms, 6 k-points) on 16 vCPUs (AMD EPYC), summing to 12 min.", "Together these used 33 vCPU-hours and 8 s of an H100.", "These runs were for 6 cuts of its faces together."]}}